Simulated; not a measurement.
{"formula": "Ba2LaTaO6", "space_group": "C2/m", "property": "Raman spectrum", "method": {"name": "harmonic modes at Γ, from force constants, Born charges and Raman tensors by perturbation theory in r²SCAN, with Placzek's formula for a powder's areas at 532 nm and 300 K, off resonance", "program": "The DFT code, with our own scripts for the modes, their symmetries and their areas", "known_error": "In our tests on 40 insulators, half of 110 measured Raman lines were met within 1.4%, and nine in ten within 7%; the line of largest area was the one that is measured strongest in 8 of 10 crystals (whose spectra we took from memory), and no efficiency was set against a measured one."}, "notes": ["Strongest means of largest area. Widths aren't calculated, and a narrow line may stand taller.", "Only a few kinds of bond are examined in naming a mode's motion, so it may also stretch others.", "Wavevectors q are in the reciprocal axes of the conventional cell.", "The values leave out spin–orbit coupling.", "The remaining notes are on the crystal's structure and ground state.", "In a wide-gap oxide of Ti, V, Nb, Ta, Mo or W, the gap in r²SCAN is typically 0 to 15% below the measured edge of absorption, by our tests."], "caution": "Some of these results are doubtful; see the notes after them.", "structure": {"cell": {"a": 10.533, "b": 6.094, "c": 6.169, "beta": 125.14}, "sites": [["Ba", "4i", 0.2479, 0, 0.7412], ["La", "2a", 0, 0, 0], ["Ta", "2d", 0, 0.5, 0.5], ["O", "4i", 0.2738, 0, 0.2023], ["O", "8j", 0.0394, 0.269, 0.3145]], "relaxed_in": "r²SCAN", "starting_structure": "a calculated one from the Materials Project"}, "values": {"lines_allowed_by_symmetry": 12, "strongest_line_cm-1": 65, "strongest_line_percent_of_area": 20, "strongest_line_efficiency_1e-9_per_cm_per_sr": 100, "total_efficiency_1e-9_per_cm_per_sr": 510, "lines": [{"frequency_cm-1": 62, "symmetry": "Bg", "area_percent_of_strongest": 76, "kinetic_energy_and_motion": "O 92%; turns TaO₆ groups"}, {"frequency_cm-1": 65, "symmetry": "Bg", "area_percent_of_strongest": 100, "kinetic_energy_and_motion": "O 74%, Ba 26%; turns TaO₆ groups"}, {"frequency_cm-1": 98, "symmetry": "Ag", "area_percent_of_strongest": 24, "kinetic_energy_and_motion": "Ba 99%"}, {"frequency_cm-1": 105, "symmetry": "Bg", "area_percent_of_strongest": 99, "kinetic_energy_and_motion": "Ba 65%, O 35%"}, {"frequency_cm-1": 109, "symmetry": "Ag", "area_percent_of_strongest": 37, "kinetic_energy_and_motion": "Ba 98%"}, {"frequency_cm-1": 201, "symmetry": "Ag", "area_percent_of_strongest": 18, "kinetic_energy_and_motion": "O 98%; turns TaO₆ groups"}, {"frequency_cm-1": 362, "symmetry": "Bg", "area_percent_of_strongest": 26, "kinetic_energy_and_motion": "O 99%; bends TaO₆ groups"}, {"frequency_cm-1": 367, "symmetry": "Ag", "area_percent_of_strongest": 22, "kinetic_energy_and_motion": "O 99%; bends TaO₆ groups"}, {"frequency_cm-1": 384, "symmetry": "Ag", "area_percent_of_strongest": 47, "kinetic_energy_and_motion": "O 100%; bends TaO₆ groups"}, {"frequency_cm-1": 526, "symmetry": "Ag", "area_percent_of_strongest": 20, "kinetic_energy_and_motion": "O 100%; stretches Ta–O antisymmetrically"}, {"frequency_cm-1": 530, "symmetry": "Bg", "area_percent_of_strongest": 9, "kinetic_energy_and_motion": "O 100%; stretches Ta–O antisymmetrically"}, {"frequency_cm-1": 784, "symmetry": "Ag", "area_percent_of_strongest": 13, "kinetic_energy_and_motion": "O 100%; stretches Ta–O symmetrically"}], "optical_modes_by_where_symmetry_allows_them": {"Raman": "7Ag + 5Bg", "infrared": "6Au + 9Bu"}, "mean_electronic_permittivity": 4.31}, "ground_state": {"method": "r²SCAN", "program": "dft", "energy_above_hull_meV_per_atom": 0, "magnetic_order": "none"}, "notes_on_the_results": {"notes": ["The line at 105 cm⁻¹ is 99% as strong as the strongest, so a small error could make them change places.", "In the vibration at 65 cm⁻¹, with the largest move of an atom taken as 0.1 Å, the first-order changes of length include −0.13 to +0.13 Å for Ba–O (2.70 to 3.09 Å long, and changing most at 3.09).", "For the three strongest lines, the sites with at least 15% of the kinetic energy are: O1 (41%), O2 (33%) and Ba (26%) in the Bg line at 65 cm⁻¹; Ba (65%) and O2 (21%) in the Bg line at 105 cm⁻¹; O2 (91%) in the Bg line at 62 cm⁻¹. An element's sites are numbered in the structure's order.", "Its harmonic spectrum, by frozen waves, leaves it unsettled whether any mode is imaginary. The lowest came out at 10i cm⁻¹ at q = (2/3, 0, 0)."]}, "run_times": {"this_property": ["r²SCAN DFPT Γ-point phonons, permittivity and Born charges with their ground state (10 atoms, 60 k-points, further k-points of its own for the field's response): 18 s on 16 vCPUs (AMD EPYC).", "r²SCAN DFPT Raman tensors and χ⁽²⁾ with their ground state (10 atoms, 3×3×3 k-mesh, 5×5×5 k-mesh for the density and further k-points of its own for the field's response): 43 s on 16 vCPUs (AMD EPYC).", "Together these used 16 vCPU-minutes."]}}